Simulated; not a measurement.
{"formula": "Ce4ThO10", "space_group": "I4/m", "property": "elastic stiffness", "method": {"name": "r²SCAN, from the stresses under strains of about 1% with the atoms relaxed, at 0 K", "program": "dft", "known_error": "In our tests of r²SCAN on semiconductors and insulators without moments, the bulk modulus was typically 6% from the measured one (167 crystals), and the shear modulus 4%, mostly too high (57)."}, "notes": ["The constants are the independent ones, in Voigt's notation, with x along a and y in the plane of a and b.", "The first three moduli are a polycrystal's, as Hill's means of Reuss's and Voigt's bounds, and they give the sound speeds and the Debye temperature. The hydrostatic bulk modulus is a single crystal's, in the limit of zero pressure. The minimum conductivity is Cahill's estimate of what vibrations alone would carry in the same solid fully disordered, at high temperature, and isn't the crystal's.", "An elastically stable crystal can still have unstable vibrations.", "The values leave out spin–orbit coupling.", "The remaining notes are on the crystal's structure and ground state.", "The gap in r²SCAN is typically 20 to 30% too narrow, by our tests.", "With spin–orbit coupling a gap in r²SCAN is usually too narrow, so it needn't be nearer the real one than the gap without."], "values": {"bulk_modulus_GPa": 192, "shear_modulus_GPa": 79.7, "young_modulus_GPa": 210, "poisson_ratio": 0.32, "elastically_stable": true, "elastic_constants_GPa": {"C11": 338, "C12": 131, "C13": 107, "C33": 363, "C44": 57.0, "C66": 83.1, "C16": 33.2}, "density_g_per_cm3": 7.72, "hydrostatic_bulk_modulus_GPa": 192, "bulk_modulus_bounds_GPa": [192, 192], "shear_modulus_bounds_GPa": [73.7, 85.7], "universal_anisotropy_index": 0.81, "bulk_over_shear_modulus": 2.41, "young_moduli_along_x_y_z_GPa": [250, 250, 314], "linear_compressibilities_along_x_y_z_per_TPa": [1.73, 1.73, 1.73], "longitudinal_sound_speed_km_per_s": 6.22, "transverse_sound_speed_km_per_s": 3.21, "mean_sound_speed_km_per_s": 3.6, "debye_temperature_K": 448, "minimum_lattice_thermal_conductivity_W_per_m_K": 1.2}, "structure": {"cell": {"a": 8.652, "c": 5.472}, "sites": [["Ce", "8h", 0.1987, 0.4005, 0], ["Th", "2a", 0, 0, 0], ["O", "4d", 0, 0.5, 0.25], ["O", "16i", 0.1004, 0.2027, 0.2527]], "relaxed_in": "r²SCAN", "starting_structure": "a calculated one from the Alexandria database"}, "ground_state": {"method": "r²SCAN", "program": "dft", "energy_above_hull_meV_per_atom": 5, "magnetic_order": "none"}, "run_times": {"this_property": ["r²SCAN relaxation in a fixed cell for the elastic constants, 4 runs (15 atoms, 96 k-points, 4 steps): 16 to 21 s each on 16 vCPUs (Intel Xeon), summing to 75 s."]}}